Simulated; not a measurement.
{"formula": "LiAlO2", "space_group": "P4_12_12", "property": "relaxed structure and ground state", "method": {"name": "rev-vdW-DF2", "program": "VASP 6.6.1", "in_general": "The crystal is relaxed with density functional theory in VASP, a plane-wave PAW code, using rev-vdW-DF2, a nonlocal van der Waals functional, with spin. DFT starts from a learned potential's guess (PET-MAD or PET-OMat) where that lies near the starting structure, and from the starting structure too where the guess goes far. A few collinear magnetic orders are tried wherever a moment survives, and the relaxation keeps the starting symmetry unless such an order lowers it. All this is at 0 K, for perfectly ordered crystals, without zero-point energy, spin–orbit coupling or a Hubbard U. VASP gives the energies, forces and stresses, and our own optimiser moves the atoms and the cell, with the stress corrected for the finite cutoff."}, "values": {"volume_Å3_per_atom": 10.58, "density_g_per_cm3": 2.59, "formation_energy_eV_per_atom": -2.885, "band_gap_eV": 4.71, "least_direct_gap_eV": 4.71, "magnetic_order": "none"}, "structure": {"cell": {"a": 5.192, "c": 6.278}, "sites": [["Li", "4a", 0.1864, 0.1864, 0], ["Al", "4a", 0.8244, 0.8244, 0], ["O", "8b", 0.1652, 0.7926, 0.9793]], "relaxed_in": "rev-vdW-DF2", "starting_structure": "a measured one from the Crystallography Open Database", "before_relaxation": {"space_group": "P4_12_12", "cell": {"a": 5.159, "c": 6.27}, "sites": [["Li", "4a", 0.1864, 0.1864, 0], ["Al", "4a", 0.8261, 0.8261, 0], ["O", "8b", 0.1631, 0.7903, 0.9774]]}}, "measured": ["Measured at 345 K: a = 5.159 Å and c = 6.270 Å (Wiedemann et al., Chemistry of Materials, 2016; COD 4002659). The relaxed volume is 1.4% larger. In the measured cell, the relaxed fractional coordinates put every atom within 0.02 Å of its measured place."], "notes_on_the_results": {"notes": ["Relaxed LiAlO₂: space group P4_12_12, 16 atoms in the primitive cell, 10.58 Å³ per atom, 2.59 g/cm³", "Neighbours: Li has 4 O (2 at 1.95 and 2 at 2.05 Å) [LiO₄, with angles of 84, 111 and 123°]. Al has 4 O (2 at 1.77 and 2 at 1.78 Å) [AlO₄ tetrahedron, angles 101 to 112°]. O has 2 Al at 1.77 and 1.78 Å and 2 Li at 1.95 and 2.05 Å. The shortest Li–Al distance is 2.66 Å, Li–Li 3.10 Å and Al–Al 3.13 Å.", "Formation energy: −2.885 eV per atom, from bcc Li (space group Im-3m), fcc Al (space group Fm-3m) and O₂ molecules.", "Magnetism: no moments survive from a start with parallel spins.", "Band gap (rev-vdW-DF2): 4.71 eV, direct, at Γ."]}, "run_times": {"this_calculation": ["VASP, rev-vdW-DF2 single point, 2 runs (16 atoms): 31 s (36 k-points, spin-polarised, light settings) and 40 s (108 k-points) on 32 vCPUs (Intel Xeon).", "The learned potential PET-OMat, finite-difference Hessian to precondition DFT's relaxation (16 atoms): 9 s on 4 vCPUs (Intel Xeon).", "VASP, rev-vdW-DF2 relaxation (16 atoms, 36 k-points, 3 steps): 50 s on 32 vCPUs (AMD EPYC).", "VASP, rev-vdW-DF2 single point with band energies (16 atoms, 54 k-points, bands at 45 k-points): 43 s on 32 vCPUs (AMD EPYC).", "Together these used 88 vCPU-minutes."]}}